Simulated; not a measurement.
{"formula": "Ca2Ag3Al", "space_group": "Fmmm", "property": "orbital make-up of the electronic states", "method": {"name": "r²SCAN, with Löwdin's projections of the states", "program": "our DFT code", "known_error": "In our tests on 61 crystals, our DFT code and VASP agreed within 0.05 eV on a centre and 1 point on a share nine times in ten, but another choice of orbitals often changes a share by 10 to 60% of itself, and typically moves a centre by 0.1 eV, or by 0.3 for an early metal's d and 0.7 for a metal's p."}, "notes": ["Our DFT code projects the states on free atoms' orbitals, made orthogonal by Löwdin's method, and our own script averages over energy, so counts and shares are approximate.", "A shell's centre is the mean energy of the middle 80% of its filled states, over all its element's atoms, and its marks are the means around their 10% and 90% points. Its count includes its share of the bonds, so a formally empty shell has one too.", "Energies are from the Fermi level, and states are counted down to −12 eV, or −17 for Al 3p. A shell may have gaps between its marks, so its centre is a mean and needn't be a level. Weight in a distant band can pull a mark far out, and the centre too.", "Densities of states are of both spins, and are converged to about 5%, except beside narrow peaks and in dips. Those at the Fermi level are averaged over about 0.1 eV, so beside a steep edge they take in its tail.", "The rest of the states lies in shells that aren't named, such as most elements' outer s, or in no orbital, as between the atoms. Most metals' empty p shells aren't projected on, so their neighbours' counts and shares take in part of that weight.", "The empty d shell of Ca is projected on for the shares, and not for the counts.", "The d shell of Ca is wide enough to take in part of the neighbours' states, so its weight at the Fermi level can be too high."], "structure": {"cell": {"a": 7.361, "b": 9.333, "c": 16.212}, "sites": [["Ca", "8f", 0.25, 0.25, 0.25], ["Ca", "8g", 0.2441, 0, 0], ["Ag", "8i", 0, 0, 0.1717], ["Ag", "16m", 0, 0.241, 0.4142], ["Al", "8i", 0, 0, 0.333]], "relaxed_in": "r²SCAN", "starting_structure": "a calculated one from the Alexandria database"}, "values": {"filled_shells": {"Ag 4d": {"electrons_per_atom": 9.9, "centre_eV": -4.96, "lower_mark_eV": -5.7, "upper_mark_eV": -4.2}, "Al 3p": {"electrons_per_atom": 3.0, "centre_eV": -1.87, "lower_mark_eV": -5.0, "upper_mark_eV": -0.2}}, "states_at_the_fermi_level_per_eV_per_atom": 0.65, "mean_states_per_eV_per_atom_in_ranges_from_the_fermi_level": {"−1.5 to 0 eV": 0.4, "−0.3 to 0 eV": 0.64, "0 to 0.3 eV": 0.43, "0 to 1.5 eV": 0.49}, "shares_at_the_fermi_level_percent": {"Al 3p": 37, "Ca 3d": 29, "Ag 4d": 4, "the rest": 30}, "states_at_the_fermi_level_per_eV_per_atom_of_its_element": {"Ca 3d": 0.56, "Ag 4d": 0.052, "Al 3p": 1.44}}, "ground_state": {"method": "r²SCAN", "program": "our DFT code", "energy_above_hull_meV_per_atom": 69, "magnetic_order": "none"}, "notes_on_the_results": {"notes": ["Within 1.5 eV of the Fermi level the density of states, per eV and atom and averaged over about 0.1 eV, is highest (0.70) at +0.70 eV. Within 1.5 eV of the Fermi level it is lowest (0.30) at −1.00 eV.", "The remaining notes are on the crystal's structure and ground state.", "The crystal lies 69 meV per atom above another structure of this formula, one from Alexandria in space group P6_3/mmc."]}, "run_times": {"this_property": ["Our DFT code, r²SCAN single point with density of states, 2 runs (12 atoms, 7×7×7 k-mesh, 12×12×12 k-mesh for the density of states): 59 to 73 s each on 16 vCPUs (Intel Xeon).", "Of these, the runs added for the analysis of the shells (methods run: r²SCAN) used 19 vCPU-minutes.", "Of these, the runs added for the analysis of the Fermi level (methods run: r²SCAN) used 16 vCPU-minutes.", "A calculation may also rest on runs that weren't added for it."]}}